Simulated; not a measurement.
{"formula": "ZrCuSi", "space_group": "P4/nmm", "property": "orbital make-up of the electronic states", "method": {"name": "r²SCAN, with Löwdin's projections of the states", "program": "our DFT code", "known_error": "In our tests on 61 crystals, our DFT code and VASP agreed within 0.05 eV on a centre and 1 point on a share nine times in ten, but another choice of orbitals often changes a share by 10 to 60% of itself, and typically moves a centre by 0.1 eV, or by 0.3 for an early metal's d and 0.7 for a metal's p."}, "notes": ["Our DFT code projects the states on free atoms' orbitals, made orthogonal by Löwdin's method, and our own script averages over energy, so counts and shares are approximate.", "A shell's centre is the mean energy of the middle 80% of its filled states, over all its element's atoms, and its marks are the means around their 10% and 90% points. Its count includes its share of the bonds, so a formally empty shell has one too.", "Energies are from the Fermi level, and states are counted down to −12 eV, or −17 for Zr 4d and Si 3p. A shell may have gaps between its marks, so its centre is a mean and needn't be a level. Weight in a distant band can pull a mark far out, and the centre too.", "Densities of states are of both spins, and are converged to about 5%, except beside narrow peaks and in dips. Those at the Fermi level are averaged over about 0.1 eV, so beside a steep edge they take in its tail.", "The rest of the states lies in shells that aren't named, such as most elements' outer s, or in no orbital, as between the atoms. Most metals' empty p shells aren't projected on, so their neighbours' counts and shares take in part of that weight."], "structure": {"origin_choice": 2, "cell": {"a": 3.756, "c": 6.624}, "sites": [["Zr", "2c", 0.25, 0.25, 0.3468], ["Cu", "2a", 0.75, 0.25, 0], ["Si", "2c", 0.25, 0.25, 0.7679]], "relaxed_in": "r²SCAN", "starting_structure": "a calculated one from the Alexandria database"}, "values": {"filled_shells": {"Zr 4d": {"electrons_per_atom": 3.2, "centre_eV": -2.11, "lower_mark_eV": -6.1, "upper_mark_eV": -0.4}, "Cu 3d": {"electrons_per_atom": 9.7, "centre_eV": -3.76, "lower_mark_eV": -4.9, "upper_mark_eV": -2.4}, "Si 3p": {"electrons_per_atom": 3.3, "centre_eV": -3.27, "lower_mark_eV": -5.8, "upper_mark_eV": -1.1}}, "states_at_the_fermi_level_per_eV_per_atom": 0.36, "mean_states_per_eV_per_atom_in_ranges_from_the_fermi_level": {"−1.5 to 0 eV": 0.62, "−0.3 to 0 eV": 0.46, "0 to 0.3 eV": 0.33, "0 to 1.5 eV": 0.29}, "shares_at_the_fermi_level_percent": {"Zr 4d": 65, "Si 3p": 12, "Cu 3d": 9, "the rest": 15}, "states_at_the_fermi_level_per_eV_per_atom_of_its_element": {"Zr 4d": 0.7, "Cu 3d": 0.092, "Si 3p": 0.13}}, "ground_state": {"method": "r²SCAN", "program": "our DFT code", "energy_above_hull_meV_per_atom": 0, "magnetic_order": "none"}, "notes_on_the_results": {"notes": ["Within 1.5 eV of the Fermi level the density of states, per eV and atom and averaged over about 0.1 eV, is highest (1.16) at −1.25 eV. It stays above half of that from −1.88 to −0.88 eV, which reaches beyond those 1.5 eV. Within 1.5 eV of the Fermi level it is lowest (0.13) at +1.05 eV."]}, "run_times": {"this_property": ["Our DFT code, r²SCAN single point with density of states (6 atoms, 600 k-points, 3,240-point k-mesh for the density of states): 31 s on 4 vCPUs (AMD EPYC)."]}}